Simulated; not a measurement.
{"formula": "ZrMo2", "space_group": "Fd-3m", "property": "relaxed structure and ground state", "method": {"name": "OFR2", "program": "VASP 6.6.1", "in_general": "The crystal is relaxed with density functional theory in VASP, a plane-wave PAW code, using OFR2, a meta-GGA functional that takes the density's Laplacian in place of the orbitals' kinetic energy, with spin. DFT starts from a learned potential's guess (PET-MAD or PET-OMat) where that lies near the starting structure, and from the starting structure too where the guess goes far. A few collinear magnetic orders are tried wherever a moment survives, and the relaxation keeps the starting symmetry unless such an order lowers it. All this is at 0 K, for perfectly ordered crystals, without zero-point energy, spin–orbit coupling, a Hubbard U or long-range dispersion forces. VASP gives the energies, forces and stresses, and our own optimiser moves the atoms and the cell, with the stress corrected for the finite cutoff. In our tests 14 of 17 magnets with up to four atoms gave a result, for 4 to 38 core-hours each, and most larger ones hadn't after three hours on 16 CPUs. Its stress missed its energy's slope by enough to move the volumes of elemental H, Mn and Fe by 4 to 5%, and its forces on Zr were noisy by up to 0.08 eV/Å. Two elements that it doesn't take here converged in it to energies that seem too low by over 0.1 eV per atom, and a compound could do the same.", "caveats": ["In our tests this functional took one or more elements, which it isn't run on, to energies that seem too low by over 0.1 eV per atom. A compound could do the same."]}, "values": {"volume_Å3_per_atom": 17.99, "density_g_per_cm3": 8.71, "formation_energy_eV_per_atom": -0.139, "band_gap_eV": 0.0, "magnetic_order": "none"}, "structure": {"origin_choice": 2, "cell": {"a": 7.558}, "sites": [["Zr", "8a", 0.125, 0.125, 0.125], ["Mo", "16d", 0.5, 0.5, 0.5]], "relaxed_in": "OFR2", "starting_structure": "a measured one from the Crystallography Open Database", "before_relaxation": {"space_group": "Fd-3m", "origin_choice": 2, "cell": {"a": 7.587}, "sites": [["Zr", "8a", 0.125, 0.125, 0.125], ["Mo", "16d", 0.5, 0.5, 0.5]]}}, "measured": ["Measured at an unlisted temperature: a = 7.587 Å (Rapp, Journal of the Less-Common Metals 21, 27, 1970; COD 1522745). The relaxed volume is 1.1% smaller."], "notes_on_the_results": {"notes": ["Relaxed ZrMo₂: space group Fd-3m, 6 atoms in the primitive cell, 17.99 Å³ per atom, 8.71 g/cm³", "Neighbours: Zr has 12 Mo at 3.13 Å and 4 Zr at 3.27 Å. Mo has 6 Mo at 2.67 Å and 6 Zr at 3.13 Å [icosahedron].", "Formation energy: −0.139 eV per atom, from hcp Zr (space group P6_3/mmc) and bcc Mo (space group Im-3m).", "Magnetism: no moments. No lower state came from starting with parallel spins.", "Band gap (OFR2): none, so it is a metal. The density of states at the Fermi level, averaged over about 0.1 eV, is 0.52 per eV per atom."]}, "run_times": {"this_calculation": ["VASP, OFR2 single point, 4 runs (6 atoms): from 33 min (6×6×6 k-mesh, light settings) to 52 min (4×4×4 k-mesh, spin-polarised, light settings) on 4 vCPUs (AMD EPYC), summing to 2.9 h.", "The learned potential PET-OMat, finite-difference Hessian to precondition DFT's relaxation (6 atoms): 7 s on 4 vCPUs (AMD EPYC).", "VASP, OFR2 relaxation (6 atoms, 6×6×6 k-mesh, 2 steps): 47 min on 4 vCPUs (AMD EPYC).", "VASP, OFR2 single point with band energies (6 atoms, 432 k-points, bands at 45 k-points): 34 min on 4 vCPUs (AMD EPYC).", "Together these used 17 vCPU-hours."]}}